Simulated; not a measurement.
{"formula": "BiGaTi2S6", "space_group": "P2_1/m", "property": "magnetic ground state among collinear orders", "method": {"name": "r²SCAN", "program": "dft", "known_error": "On metals with no moment on V to Ni or in an f shell in our tests, it told rightly whether a magnet has a net moment or is an antiferromagnet in 4 of 7, gave moments to 7 of 18 that have no magnetic order, and made weak magnets' moments several times too large. Its competing phases and elements may have used any of our builds. Put on one zero, their energies agreed within 0.13 meV per atom in nine of ten, but about one magnetic run in fifty ended in another state."}, "notes": ["The moments are spins alone, and a site's is that within a sphere whose radius is about 0.4 of its atom's shortest bond.", "A label such as Ti1 counts that element's sites, in the structure's order.", "The values with spin–orbit coupling rest on a further run, with no atom moved and the spins started along c. All the others leave it out.", "The polarisation is averaged over about 0.1 eV.", "r²SCAN can give a metal moments that are too large, or that the real one lacks, and can choose the wrong order."], "caution": "Some of these results are doubtful; see the notes after them.", "structure": {"cell": {"a": 11.09, "b": 3.654, "c": 11.693, "beta": 114.47}, "sites": [["Bi", "2e", 0.0782, 0.25, 0.3639], ["Ga", "2e", 0.6564, 0.25, 0.8929], ["Ti", "2e", 0.2461, 0.25, 0.7699], ["Ti", "2e", 0.4577, 0.25, 0.3755], ["S", "2e", 0.0394, 0.25, 0.8064], ["S", "2e", 0.2509, 0.25, 0.1562], ["S", "2e", 0.4524, 0.25, 0.7212], ["S", "2e", 0.6523, 0.25, 0.0839], ["S", "2e", 0.6541, 0.25, 0.5662], ["S", "2e", 0.8552, 0.25, 0.3943]], "relaxed_in": "r²SCAN", "starting_structure": "a calculated one from the Open Quantum Materials Database"}, "values": {"magnetic_order": "ferromagnetic", "kind_of_order_is_decided_in_this_method": false, "net_moment_μB_per_formula_unit": 2.0, "magnetisation_T": 0.11, "site_moments_μB": {"Ti1": 0.76, "Ti2": 0.73}, "spin_polarisation_at_fermi_level_percent": 100, "whole_band_gap_of_the_insulating_spin_eV": 1.66, "with_spin_orbit": {"sizes_of_spin_moments_μB": {"Ti": 0.73}, "net_spin_moment_μB_per_formula_unit": 1.98}, "without_it_on_the_same_k_points": {"sizes_of_spin_moments_μB": {"Ti": 0.74}, "net_spin_moment_μB_per_formula_unit": 2.0}, "list_of_orders": [{"order": "parallel spins", "energy_meV_per_magnetic_atom": 0}, {"order": "spins opposed in none of the Ti2–Ti2 pairs at 3.23 Å, none of the Ti1–Ti2 pairs at 4.65 Å, all of the Ti1–Ti1 pairs at 6.24 Å and none at 6.67 Å", "energy_meV_per_magnetic_atom": 0.6}, {"order": "spins opposed in none of the Ti2–Ti2 pairs at 3.23 Å, half of the Ti1–Ti2 pairs at 4.65 Å, all of the Ti1–Ti1 pairs at 6.24 Å and all at 6.67 Å", "energy_meV_per_magnetic_atom": 0.7}, {"order": "spins opposed in all of the Ti2–Ti2 pairs at 3.23 Å, none of the Ti1–Ti2 pairs at 4.65 Å, none of the Ti1–Ti1 pairs at 6.24 Å and none at 6.67 Å (0.2 to 0.7 μB on Ti)", "energy_meV_per_magnetic_atom": 53}]}, "ground_state": {"method": "r²SCAN", "program": "dft", "energy_above_hull_meV_per_atom": 64}, "notes_on_the_results": {"notes": ["By their coarse meshes of k-points, the list's energies can be several meV off.", "The magnetic order is undecided, since the lowest states are too close to rank with confidence. One of them has a net moment of 1.0 μB per formula unit, and the values are for another.", "This is the lowest state found from 23 collinear starts. The list's distances and energies, per Ti, are from rougher runs with fewer k-points, on the structure relaxed from parallel spins. With the two compared states relaxed and with the full k-points, the best other state (spins opposed in none of the Ti2–Ti2 pairs at 3.23 Å, half of Ti1–Ti2 at 4.65 Å, all of Ti1–Ti1 at 6.24 Å and all at 6.67 Å) lies within 0.1 meV per Ti of it. The list leaves out further states, from +0.7 up.", "It is a half-metal, with its gap in the minority spin.", "The ground state's bands, in r²SCAN, touch or overlap only slightly, and that functional can close a real gap."]}}